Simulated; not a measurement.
{"formula": "Ta2O5", "space_group": "C2/c", "property": "point defect", "of": {"defect": "V on Ta's site"}, "method": {"name": "HSE06 supercell at one k-point, with the atoms relaxed from where r²SCAN left them after a search in PBEsol, and corrected for its size, with r²SCAN's changes of energy in a larger supercell of 168 atoms", "program": "VASP 6.6.1, with our DFT code for the band gap and the permittivities, and pydefect 0.10.1 for the correction", "known_error": "Twelve levels of V to Ni in five semiconductors, none an oxide or halide, lay 0.2 eV too near the valence band on average and up to 0.75; those tests had no larger supercell and no relaxation in the hybrid. This method failed a later check on 3d metals on a host atom's site, though it would have passed without the cases in Ge. It missed 10 of 29 measured levels, and we allowed at most a fifth. With each missed one put at a band edge, it was off by 22% of the gap on average, and a guess of mid-gap by 22%. That leaves out 16 more, which it hadn't settled or hadn't been run for. Of the 14 in hosts other than Ge it missed 1, and was off by 9%, against that guess's 22%."}, "notes": ["Charges from +4 to −4 were calculated, in a supercell of 70 atoms whose images lie 9.7 Å apart. There, at one mean-value k-point, away from Γ, VASP relaxed 102 defect structures with PBEsol, and then, with r²SCAN, the best at each charge that the defect held. A relaxation stops, often at its first step in the second functional, once it is predicted to gain under 4 meV more in the first or 8 meV in the second, and that gain is counted. One that runs out of steps may have up to 50 meV left. The size correction (after Kumagai and Oba) uses a static permittivity of 20 to 47 by axis.", "An electron that might trap itself beside it wasn't sought. This V has no valence electron left to give once the defect's charge is 0, so at +2 the further holes are on the host's atoms. Only the nearest neighbours are listed, so longer bonds may be left out.", "The remaining notes are on the crystal's structure and ground state.", "In a wide-gap oxide of Ti, V, Nb, Ta, Mo or W, the gap in r²SCAN is typically 0 to 15% below the measured edge of absorption, by our tests."], "values": {"host_band_gap_eV": 4.7, "stable_charges": null, "transition_levels": [{"charges": "+4/+2", "above_valence_band_eV": 0.57, "below_conduction_band_eV": 4.13}, {"charges": "+2/0", "above_valence_band_eV": 1.08, "below_conduction_band_eV": 3.62}, {"charges": "0/-1", "above_valence_band_eV": 2.23, "below_conduction_band_eV": 2.47}, {"charges": "-1/-2", "above_valence_band_eV": 3.16, "below_conduction_band_eV": 1.54}, {"charges": "-2/-3", "above_valence_band_eV": null, "below_conduction_band_eV": null}]}, "structure": {"cell": {"a": 12.82, "b": 4.867, "c": 5.534, "beta": 103.83}, "sites": [["Ta", "8f", 0.1403, 0.2463, 0.2653], ["O", "4e", 0, 0.1032, 0.25], ["O", "8f", 0.1103, 0.4452, 0.975], ["O", "8f", 0.2049, 0.0707, 0.6276]], "relaxed_in": "r²SCAN", "starting_structure": "a calculated one from the Open Quantum Materials Database"}, "ground_state": {"method": "r²SCAN", "program": "our DFT code", "energy_above_hull_meV_per_atom": 0, "magnetic_order": "none"}, "notes_on_the_results": {"notes": ["VASP then relaxed the perfect cell and eleven of the defect's structures in HSE06, on the same lattice. The perfect cell's atoms moved by up to 0.04 Å, which gained 0.08 eV, and the defect's structures were given the same moves beforehand. The valence-band top is the perfect cell's highest level, moved by r²SCAN's step from its k-point to the true top. The gap of 4.70 eV is HSE06's by our DFT code on r²SCAN's structure, plus the 0.01 eV by which relaxing widened it at the cell's k-point. These values leave out spin–orbit coupling, which narrows the ground state's gap by 0.04 eV.", "With r²SCAN, VASP also relaxed the states that are stable or nearly so in a larger supercell, of 168 atoms whose images lie 12.8 Å apart, and corrected them likewise. That changed their energies by +0.63 eV at +4, +0.38 eV at +3, +0.17 eV at +2, +0.02 eV at +1, 0.00 eV at 0, +0.05 eV at −1 and +0.12 eV at −2. HSE06 wasn't run in that cell, and its energies at those charges are given the same changes. A still larger cell might move a level by up to as much again, either way.", "Not every state passed its checks in the larger supercell: at a charge of −3, not every run there finished and came to rest. So that cell gives no settled energy at a charge of −3. Any figure for that charge is only rough, and takes its change from the nearest states that passed, as +0.12 eV at −3. That leaves the list of stable charges and the level (−2/−3) unsettled.", "At so high a charge as +4 and +3, a cell of twice the volume isn't known to be more accurate than the first, so what rests on its change there is less sure.", "As the Fermi level rises through the gap, the defect's charge seems to go from +4 to +2, then 0, then −1, then −2, then −3. (+4/+2) lies 0.57 eV above the valence-band top and 4.13 eV below the conduction-band bottom. It takes more than one electron at once, but there the charge +3 lies 0.01 eV higher, so near that a negative U isn't shown. (+2/0) lies 1.08 eV above the valence-band top and 3.62 eV below the conduction-band bottom. It takes more than one electron at once (negative U), and there the charge +1 lies 0.29 eV higher. (0/−1) lies 2.23 eV above the valence-band top and 2.47 eV below the conduction-band bottom. (−1/−2) lies 3.16 eV above the valence-band top and 1.54 eV below the conduction-band bottom. (−2/−3) isn't settled, and came out 4.36 eV above the valence-band top and 0.34 eV below the conduction-band bottom.", "Counting from the valence-band top, the study from r²SCAN's energies, in HSE06's gap of 4.69 eV on r²SCAN's structure, has (+4/+3) at 0.51 eV; (+3/+2) at 0.54 eV; (+2/0) at 0.94 eV; (0/−1) at 2.76 eV; (−1/−2) at 3.46 eV; (−2/−3) at 4.18 eV. Not all of that study's levels are settled.", "At a charge of 0, it has 6 O at 1.65 to 2.20 Å, where Ta had 6 O at 1.83 to 2.15 Å. At a charge of −1, with one unpaired electron and 87% of the atoms' spin on one V, it has 6 O at 1.67 to 2.17 Å, where Ta had 6 O at 1.83 to 2.15 Å. At a charge of −2, with two unpaired electrons and 92% of the atoms' spin on one V, it has 6 O at 1.88 to 2.12 Å, where Ta had 6 O at 1.83 to 2.15 Å. At a charge of +2, it has 5 O at 1.63 to 2.08 Å, where Ta had 6 O at 1.83 to 2.15 Å (of which 1 O is now 2.35 Å away), and one O atom has moved 0.7 Å off its site, and two O have formed a bond of 1.46 Å. At a charge of −3, with three unpaired electrons and 85% of the atoms' spin on one V, it has 6 O at 1.99 to 2.16 Å, where Ta had 6 O at 1.83 to 2.15 Å.", "At a charge of −4 the run of a structure that isn't among the stable ones in r²SCAN didn't finish soundly, and is left out.", "The defect's own relaxation in HSE06 gained 0.16 eV at +4, 0.07 eV at +3, 0.04 eV at +2, 0.04 eV at +1, 0.02 eV at 0, 0.02 eV at −1, 0.05 eV at −2, 0.07 eV at −3 and 0.21 eV at −4.", "No figures are given for its capture of an electron at a charge of 0, since the runs don't settle how much energy the atoms then give to phonons.", "Where V has a partly filled d or f shell, its levels are less sure, since its starting structures and spins come from semilocal functionals, and a hybrid too can misplace such a shell. At a charge of −4 a state with two unpaired electrons lay lowest in PBEsol, but had some of its charge in a band. So the one that was kept, with no unpaired electrons, may be an excited state, and that charge more stable than it seems.", "In the study in r²SCAN, but for the move of the valence-band top to HSE06's, the last hole at a charge of +4 and +2 is bound hardly more deeply, if at all, than one that traps itself in the perfect crystal, which gains 0.51 eV with its self-interaction avoided. So it may belong or pass to the host, and those charges may not be stable. In such a compound of Ta, HSE06's gap may be too wide as well as too narrow, and the levels' depths err with it."]}, "run_times": {"this_property": ["Our DFT code, r²SCAN single point (14 atoms, 60 k-points): 4 s on 4 vCPUs (AMD EPYC).", "Our DFT code, HSE06 single point with band energies (14 atoms, 36 k-points, bands at 7 k-points): 61 s on 16 vCPUs (AMD EPYC).", "Our DFT code, r²SCAN single point with band energies (14 atoms, 120 k-points, bands at 4 k-points): 8 s on 4 vCPUs (AMD EPYC).", "Our DFT code, r²SCAN DFPT Γ-point phonons, permittivity and Born charges with their ground state (14 atoms, 60 k-points, further k-points of its own for the field's response): 23 s on 16 vCPUs (AMD EPYC).", "pydefect, finite-size charge corrections, 131 runs: 1 to 5 s each on 4 vCPUs, summing to 4.8 min.", "pydefect, finite-size charge corrections: 4 s on 16 vCPUs (Intel Xeon).", "Its runs, timed or not, include those on the perfect crystal, and the semilocal search for the defect's structures."]}}